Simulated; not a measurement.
{"material": "amorphous SiO₂/largely crystalline HfO₂ with an oxide layer of 75% Ga and 25% Te", "family": "dipole layers between amorphous silica and largely crystalline hafnia", "design": {"dopant": "Te", "codopant": "Ga", "share": 75}, "added_cations_1e14_per_cm2": {"Ga": 5.44, "Te": 1.81}, "method": "Learned potentials made this structure. NEP89 quenched the two films, and PET-MAD relaxed them, and then, with every mass set to 25 u, melted the middle of the stack at 5000 K, held it at 3200 K for 4.5 ps, cooled it to 1400 K in 9 ps and then to 100 K, and relaxed it. r²SCAN at 500 eV (PAW, Γ point, dipole correction) then relaxed it for up to 12 steps, towards 0.12 eV/Å. Atoms tagged 0 stayed where the potentials put them, and those tagged 2 moved as one body. The undoped stacks' and crystalline oxides' values were calculated beforehand in the DFT code, with the same PAW files. A threshold shift is the vacuum step of a blank, which is the same stack with a layer of HfO₂, less this stack's.", "check_against_measurements": "This method missed its check: for six elements, differences between mean shifts were 0.32 V off, where 0.25 was allowed and predicting no change gives 0.44. That supports a large change's direction, and not its size. The other quantities are unchecked. No measured shift was compared for Ga. No measured shift was compared for Te.", "limits": "There is no silicon channel, gate metal or fixed charge, and the layer was put at the interface by hand. The potentials have no explicit long-range electrostatics. PET-MAD's energies favour large dipoles more than r²SCAN's do, so it probably exaggerates differences between layers. The slab's free faces can set its gap. The melt's height is fixed by an assumed volume for each oxide, which the added thickness mostly repeats.", "note": "This is one small glass. Its step scatters from glass to glass by 0.6 to 1.2 V, depending on the layer, so only the mean of many is a prediction. A state's shares are as the DFT code divides it among the atoms, and another division would give other shares.", "zero_of_the_shifts": "The blank only adds HfO₂ to HfO₂, which should shift nothing, yet its vacuum step lies 0.26 ± 0.05 V from that of the stack with no layer, for an unknown cause. So the zero of these shifts is unsure by about that much, and those from the blank were mostly more negative than the measured ones. This layer's mean shift is negative from the blank and positive from the stack with no layer, so the calculation doesn't show which way it moves a threshold.", "threshold_shift_of_all_cells_V": {"mean": -0.071, "standard_error": 0.067, "cells": 128, "mean_from_the_stack_with_no_layer": 0.193}, "r2SCAN": {"vacuum_step_hafnia_less_silica_eV": -1.977, "slab_gap_eV": 3.597, "highest_filled_state_shares": {"O": 0.76, "Si": 0.03, "Hf": 0.0, "Ga": 0.0, "Te": 0.21}, "lowest_empty_state_shares": {"O": 0.5, "Si": 0.0, "Hf": 0.28, "Ga": 0.22, "Te": 0.0}, "threshold_shift_V": 0.95, "largest_force_left_eV_per_angstrom": 0.078, "dopants": {"Ga": {"effective_coordination_number": 4.19, "oxygen_bond_angstrom": 1.904, "share_of_its_oxygens_on_Si": 0.12, "share_of_its_oxygens_on_Hf": 0.83}, "Te": {"effective_coordination_number": 3.46, "oxygen_bond_angstrom": 1.946, "share_of_its_oxygens_on_Si": 0.5, "share_of_its_oxygens_on_Hf": 0.33}}, "Si_O_Si_bridges": 43, "oxygens_on_one_Si": 10, "O_O_bonds": 0}, "structure_from_the_learned_potentials": {"cell_angstrom": [10.5, 10.5, 29.0], "elements": "O Si O Si O O O O O O Si O Si O O O O Si O Si O O O Si O O Si O O O O Si Si Si O O Si O Si O O O O O O O Si Si Si O Si O Si Si O Si O O O O Si O Si Si O O O O O O Si O O Hf O O O O O O O Hf O O Hf O O Hf Hf Hf Hf O O O O O Hf O O O O O Hf O Hf Hf Hf O Hf O Hf Hf O O O Hf O Hf Hf O O O O Hf O O O O O O Hf O O Hf O O Hf O O Hf Hf O O O Ga O O Ga Ga O O O Ga O O O O O Te O Ga O Ga O Te", "tags": "100011000101101101011011100110011111000111001110001001111000010000000100112112122211122211122211212112212121122112112112212212222112221121122211111111111111111111111", "positions_angstrom": [[1.636, 3.64, 9.912], [8.499, 0.38, 6.424], [6.005, 5.307, 8.016], [9.253, 5.872, 6.959], [5.855, 2.176, 11.96], [6.808, 3.609, 9.975], [2.183, 1.842, 8.205], [8.112, 10.235, 7.867], [0.698, 2.908, 6.285], [6.321, 8.946, 9.287], [9.8, 2.844, 7.132], [9.344, 4.758, 10.384], [1.057, 2.188, 9.316], [5.594, 0.103, 7.398], [5.878, 5.14, 13.802], [1.491, 0.382, 12.856], [1.512, 9.627, 7.874], [6.499, 7.933, 10.54], [10.091, 1.973, 8.468], [8.935, 6.284, 9.848], [4.269, 4.166, 9.566], [7.318, 10.379, 5.412], [6.679, 0.982, 9.746], [3.029, 4.235, 10.605], [7.427, 8.762, 11.652], [7.854, 5.862, 6.127], [1.434, 7.113, 6.11], [3.072, 9.628, 14.43], [2.847, 8.199, 9.789], [1.994, 0.681, 5.844], [9.397, 4.352, 7.498], [2.856, 9.966, 12.885], [0.351, 1.222, 12.039], [5.112, 5.686, 15.096], [8.627, 4.432, 12.909], [5.046, 7.496, 11.108], [5.011, 2.874, 6.209], [5.503, 6.865, 5.909], [4.252, 7.87, 5.917], [7.361, 6.605, 10.178], [3.386, 3.174, 11.799], [0.887, 1.093, 10.487], [9.069, 6.907, 8.223], [4.816, 9.271, 5.201], [9.88, 7.249, 10.714], [2.928, 5.834, 11.092], [6.928, 2.198, 10.767], [2.5, 8.381, 8.265], [2.096, 2.129, 6.6], [8.59, 2.023, 6.402], [3.413, 7.424, 11.094], [5.71, 4.23, 5.628], [5.738, 3.947, 8.893], [9.281, 3.687, 11.672], [8.438, 2.35, 11.237], [4.321, 2.024, 12.492], [3.594, 6.243, 14.967], [1.685, 7.072, 7.729], [0.053, 6.23, 5.991], [9.991, 10.393, 6.118], [1.025, 9.971, 6.343], [3.456, 2.91, 17.238], [6.66, 10.376, 8.58], [6.28, 5.552, 6.415], [3.852, 8.416, 7.384], [5.303, 1.534, 5.327], [3.381, 3.003, 6.175], [5.571, 2.79, 7.754], [1.128, 8.597, 5.515], [5.08, 4.397, 16.145], [5.718, 0.02, 5.775], [2.946, 6.941, 5.424], [2.789, 0.0, 18.535], [0.875, 9.565, 18.485], [6.427, 9.346, 21.979], [6.558, 10.469, 18.241], [0.921, 0.147, 20.22], [6.424, 4.099, 21.98], [4.739, 5.349, 20.071], [8.177, 3.773, 23.791], [8.177, 9.024, 23.792], [4.675, 5.213, 22.274], [4.754, 0.167, 20.124], [1.501, 7.654, 18.809], [9.912, 1.612, 19.683], [9.925, 9.347, 21.976], [1.183, 1.331, 23.739], [8.175, 10.462, 22.266], [7.742, 6.921, 16.642], [4.698, 4.168, 18.236], [1.502, 2.949, 17.161], [9.929, 1.372, 21.785], [4.677, 1.331, 23.738], [2.923, 4.1, 21.981], [8.245, 5.801, 20.184], [8.795, 8.442, 15.891], [4.677, 10.461, 22.267], [4.481, 2.641, 19.649], [1.174, 3.771, 23.799], [6.968, 2.635, 15.044], [0.128, 2.849, 12.202], [6.426, 6.623, 21.789], [2.925, 7.877, 23.371], [6.261, 2.688, 17.816], [2.925, 2.624, 23.366], [4.628, 9.595, 18.201], [9.926, 2.626, 23.367], [6.687, 5.242, 18.156], [3.013, 6.654, 19.66], [1.171, 9.024, 23.793], [1.176, 5.212, 22.273], [10.066, 6.601, 19.608], [9.624, 3.414, 17.396], [2.928, 1.377, 21.779], [8.155, 0.253, 20.208], [5.208, 2.301, 15.791], [4.672, 3.771, 23.795], [2.423, 6.934, 16.342], [6.334, 1.485, 19.619], [9.929, 4.096, 21.98], [8.169, 1.334, 23.736], [1.22, 5.524, 20.164], [1.182, 6.584, 23.743], [1.174, 10.463, 22.266], [8.343, 5.241, 15.575], [2.93, 6.627, 21.786], [2.924, 9.351, 21.984], [9.925, 6.623, 21.789], [8.178, 6.583, 23.744], [1.383, 9.178, 16.561], [6.405, 6.618, 19.689], [6.424, 1.374, 21.78], [4.677, 9.021, 23.792], [6.427, 7.875, 23.371], [7.233, 7.949, 18.381], [8.153, 2.73, 19.604], [9.926, 7.879, 23.368], [3.256, 5.662, 17.932], [3.74, 8.252, 17.06], [6.424, 2.626, 23.364], [8.178, 5.213, 22.271], [4.676, 6.58, 23.748], [1.496, 1.394, 16.066], [9.485, 6.194, 17.72], [7.876, 3.677, 18.002], [1.309, 2.413, 19.144], [1.274, 4.821, 16.315], [2.716, 0.022, 15.953], [8.207, 9.611, 18.707], [9.681, 8.532, 19.252], [4.49, 0.445, 16.525], [2.825, 8.449, 12.231], [9.982, 4.996, 16.369], [9.629, 8.125, 13.141], [4.239, 2.2, 14.093], [4.693, 7.893, 19.552], [6.009, 6.859, 15.8], [3.928, 0.463, 12.151], [10.365, 8.822, 14.846], [9.544, 0.329, 12.443], [2.995, 1.446, 19.799], [0.653, 7.14, 15.194], [7.41, 4.192, 14.196], [9.712, 0.323, 18.137], [9.351, 9.026, 11.466]]}, "structure_after_r2SCAN": {"cell_angstrom": [10.5, 10.5, 29.0], "elements": "O Si O Si O O O O O O Si O Si O O O O Si O Si O O O Si O O Si O O O O Si Si Si O O Si O Si O O O O O O O Si Si Si O Si O Si Si O Si O O O O Si O Si Si O O O O O O Si O O Hf O O O O O O O Hf O O Hf O O Hf Hf Hf Hf O O O O O Hf O O O O O Hf O Hf Hf Hf O Hf O Hf Hf O O O Hf O Hf Hf O O O O Hf O O O O O O Hf O O Hf O O Hf O O Hf Hf O O O Ga O O Ga Ga O O O Ga O O O O O Te O Ga O Ga O Te", "tags": "100011000101101101011011100110011111000111001110001001111000010000000100112112122211122211122211212112212121122112112112212212222112221121122211111111111111111111111", "positions_angstrom": [[1.651, 3.685, 9.877], [8.499, 0.38, 6.424], [6.005, 5.307, 8.016], [9.253, 5.872, 6.959], [5.898, 2.306, 11.898], [6.895, 3.623, 9.887], [2.183, 1.842, 8.205], [8.112, 10.235, 7.867], [0.698, 2.908, 6.285], [6.323, 8.961, 9.307], [9.8, 2.844, 7.132], [9.418, 4.848, 10.367], [1.062, 2.224, 9.3], [5.594, 0.103, 7.398], [6.148, 5.707, 13.7], [1.607, 0.513, 12.846], [1.512, 9.627, 7.874], [6.507, 7.961, 10.569], [10.091, 1.973, 8.468], [8.954, 6.36, 9.852], [4.298, 4.192, 9.599], [7.318, 10.379, 5.412], [6.771, 0.984, 9.767], [3.028, 4.284, 10.597], [7.413, 8.795, 11.694], [7.854, 5.862, 6.127], [1.434, 7.113, 6.11], [3.14, 9.775, 14.476], [2.842, 8.224, 9.798], [1.994, 0.681, 5.844], [9.397, 4.352, 7.498], [2.956, 10.069, 12.899], [0.429, 1.322, 12.041], [5.347, 6.289, 14.961], [8.86, 4.659, 12.916], [5.052, 7.528, 11.123], [5.011, 2.874, 6.209], [5.503, 6.865, 5.909], [4.252, 7.87, 5.917], [7.378, 6.644, 10.201], [3.371, 3.219, 11.788], [0.909, 1.146, 10.486], [9.069, 6.907, 8.223], [4.816, 9.271, 5.201], [9.849, 7.384, 10.724], [2.934, 5.884, 11.101], [7.006, 2.255, 10.741], [2.5, 8.381, 8.265], [2.096, 2.129, 6.6], [8.59, 2.023, 6.402], [3.424, 7.477, 11.109], [5.71, 4.23, 5.628], [5.738, 3.947, 8.893], [9.373, 3.808, 11.681], [8.479, 2.48, 11.31], [4.398, 2.164, 12.49], [3.839, 6.865, 14.789], [1.685, 7.072, 7.729], [0.053, 6.23, 5.991], [9.991, 10.393, 6.118], [1.025, 9.971, 6.343], [3.651, 3.556, 17.139], [6.66, 10.376, 8.58], [6.28, 5.552, 6.415], [3.852, 8.416, 7.384], [5.303, 1.534, 5.327], [3.381, 3.003, 6.175], [5.571, 2.79, 7.754], [1.128, 8.597, 5.515], [5.248, 5.021, 16.022], [5.718, 0.02, 5.775], [2.946, 6.941, 5.424], [2.994, 0.691, 18.482], [1.052, 10.303, 18.402], [6.636, 10.13, 21.891], [6.748, 11.198, 18.158], [1.11, 0.914, 20.134], [6.634, 4.883, 21.893], [4.949, 6.062, 19.962], [8.387, 4.557, 23.704], [8.386, 9.808, 23.704], [4.884, 5.997, 22.186], [4.973, 0.907, 20.045], [1.666, 8.478, 19.0], [10.115, 2.37, 19.576], [10.135, 10.131, 21.888], [1.393, 2.115, 23.651], [8.385, 11.246, 22.178], [7.896, 7.506, 16.607], [4.878, 4.872, 18.111], [1.693, 3.521, 16.981], [10.138, 2.156, 21.697], [4.887, 2.115, 23.65], [3.132, 4.884, 21.893], [8.445, 6.562, 20.108], [8.925, 9.034, 15.812], [4.887, 11.245, 22.179], [4.662, 3.364, 19.535], [1.383, 4.555, 23.711], [7.089, 3.183, 15.013], [0.216, 2.947, 12.19], [6.636, 7.407, 21.701], [3.135, 8.661, 23.283], [6.461, 3.407, 17.742], [3.135, 3.408, 23.278], [4.831, 10.276, 18.172], [10.136, 3.41, 23.279], [6.908, 5.955, 18.04], [3.214, 7.381, 19.558], [1.381, 9.808, 23.705], [1.385, 5.996, 22.186], [10.289, 7.348, 19.532], [9.877, 4.085, 17.314], [3.138, 2.161, 21.691], [8.36, 0.992, 20.11], [5.329, 2.864, 15.737], [4.881, 4.555, 23.707], [2.686, 7.598, 16.151], [6.546, 2.222, 19.529], [10.138, 4.88, 21.892], [8.378, 2.118, 23.648], [1.428, 6.226, 20.075], [1.392, 7.368, 23.655], [1.384, 11.247, 22.178], [8.548, 5.812, 15.554], [3.14, 7.411, 21.699], [3.134, 10.135, 21.896], [10.135, 7.407, 21.701], [8.387, 7.367, 23.656], [1.511, 9.732, 16.52], [6.602, 7.326, 19.604], [6.634, 2.158, 21.692], [4.887, 9.805, 23.704], [6.636, 8.659, 23.283], [7.37, 8.659, 18.272], [8.351, 3.477, 19.51], [10.136, 8.663, 23.28], [3.448, 6.398, 17.804], [3.888, 8.914, 17.059], [6.633, 3.41, 23.276], [8.387, 5.997, 22.184], [4.886, 7.364, 23.66], [1.775, 1.926, 15.924], [9.72, 6.847, 17.664], [8.111, 4.369, 17.867], [1.534, 3.117, 18.998], [1.545, 5.404, 16.197], [2.906, 0.473, 15.857], [8.392, 10.351, 18.582], [9.822, 9.262, 19.109], [4.659, 0.992, 16.424], [2.892, 8.56, 12.242], [10.27, 5.716, 16.27], [9.682, 8.345, 13.154], [4.374, 2.501, 14.066], [4.894, 8.609, 19.517], [6.218, 7.471, 15.671], [4.056, 0.574, 12.241], [10.452, 9.27, 14.724], [9.64, 0.437, 12.497], [3.175, 2.183, 19.69], [0.749, 7.621, 15.216], [7.627, 4.724, 14.195], [9.906, 1.078, 18.039], [9.303, 9.14, 11.45]]}, "run_times": ["melt and quench of 2 cells with the learned potential PET-MAD, 64 runs (165 atoms): 2,039 to 6,008 s each on 4 vCPUs (AMD EPYC, Intel Xeon).", "r²SCAN relaxation, 128 runs (165 atoms): 120 to 684 s each on 16 vCPUs (AMD EPYC, Intel Xeon).", "HSE06 single point, 4 runs (165 atoms): 611 to 783 s each on 16 vCPUs (AMD EPYC)."]}